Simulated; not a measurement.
{"formula": "AuPuBr6", "space_group": "C2/m", "property": "altermagnetism and spin splitting", "method": {"name": "r²SCAN+rVV10", "program": "dft", "known_error": "Its classing of a given order agreed with a second analysis for all 137 antiferromagnets in our tests, so it is as sure as the calculated order and structure."}, "notes": ["In the calculated order, spins are opposed in all of the Pu–Pu pairs at 6.69 Å and in none at 6.93 Å. The real crystal's pattern can be another.", "The values leave out spin–orbit coupling.", "The remaining notes are on the crystal's structure and ground state.", "A partly filled 5f shell has several states in r²SCAN, and a calculation can end in one that is up to 0.1 eV per atom above the lowest, with another gap and another ranking of the magnetic orders.", "The moments on plutonium are the spins alone, without the orbital moment, which opposes the spin and is usually as large or larger. The real moments on plutonium, and their order, may be quite different, or they may vanish. With five 5f electrons plutonium's real moment is about 1 μB at most, and with six it is zero, so a larger spin here doesn't mean a larger real moment.", "r²SCAN puts the filled 5f levels of plutonium too high and the empty ones too low, so the real gap may be much wider than r²SCAN's, as it was by 1.5 to 2 eV in our tests of three dioxides.", "r²SCAN+rVV10 can choose the wrong magnetic order, or give one to a crystal that really has none."], "values": {"is_altermagnet": false, "largest_spin_moment_within_a_sphere_μB": 4.05}, "structure": {"cell": {"a": 6.927, "b": 11.453, "c": 6.998, "beta": 115.23}, "sites": [["Au", "2a", 0, 0, 0], ["Pu", "2d", 0, 0.5, 0.5], ["Br", "4i", 0.2738, 0, 0.7295], ["Br", "8j", 0.2291, 0.1708, 0.2363]], "relaxed_in": "r²SCAN+rVV10", "starting_structure": "a calculated one from the Alexandria database"}, "ground_state": {"method": "r²SCAN+rVV10", "program": "dft", "energy_above_hull_meV_per_atom": 55, "magnetic_order": "antiferromagnetic"}, "notes_on_the_results": {"notes": ["It isn't an altermagnet, since a translation takes one spin's atoms to the other's, which makes the two spins' bands the same at every k-point. None of the orders that were searched is one."]}}